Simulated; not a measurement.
{"formula": "As2Se3", "space_group": "Pnma", "property": "point defect", "of": {"defect": "interstitial Se"}, "method": {"name": "r²SCAN+rVV10 supercell at one k-point, searched from several starting structures in PBEsol, corrected for its size, and set against HSE06's band edges", "program": "VASP 6.6.1, with our DFT code for the band edges and the permittivity, and pydefect 0.10.1 for the correction", "known_error": "This sort of defect wasn't checked systematically, but donors' levels deeper than 0.1 eV were 0.4 eV from measured ones on average, and anion vacancies' 0.6 eV; formation energies were 0.5 eV off for Schottky and Frenkel pairs, nearly all in halides, and a like calculation of neutral oxygen vacancies was 0.8 eV off."}, "notes": ["Charges from +2 to −2 were calculated, in a supercell of 60 atoms whose images lie 11.1 Å apart. There, at one mean-value k-point, away from Γ, VASP relaxed 19 defect structures with PBEsol, and then, with r²SCAN+rVV10, the best at each charge that the defect held. A relaxation stops, often at its first step in the second functional, once it is predicted to gain under 4 meV more in the first or 8 meV in the second, and that gain is counted. One that runs out of steps may have up to 50 meV left. The size correction (after Kumagai and Oba) uses a static permittivity of 10 to over 200 by axis.", "Only its likeliest places were calculated, so a lower one may have been missed. Only the nearest neighbours are listed, so longer bonds may be left out."], "caution": "Some of these results are doubtful; see the notes after them.", "values": {"stable_charges": null, "transition_levels": null, "formation_energy_with_fermi_level_at_valence_band_top_eV": null, "formation_energy_with_fermi_level_in_mid_gap_eV": null}, "structure": {"cell": {"a": 11.735, "b": 3.711, "c": 11.447}, "sites": [["As", "4c", 0.0521, 0.25, 0.1738], ["As", "4c", 0.3696, 0.25, 0.9599], ["Se", "4c", 0.0564, 0.25, 0.6239], ["Se", "4c", 0.2081, 0.25, 0.313], ["Se", "4c", 0.3675, 0.25, 0.5557]], "relaxed_in": "r²SCAN+rVV10", "starting_structure": "a calculated one from the Open Quantum Materials Database"}, "ground_state": {"method": "r²SCAN+rVV10", "program": "our DFT code", "energy_above_hull_meV_per_atom": 34, "magnetic_order": "none"}, "notes_on_the_results": {"notes": ["The perfect crystal gains by a distortion that a defect or a carrier set off in another calculation, so it is probably unstable at 0 K, and these numbers are for the undistorted form.", "The band edges are HSE06's, by our DFT code, 1.3 eV apart. Aligned by the mean electrostatic potential, HSE06's valence-band top lies 0.16 eV below r²SCAN+rVV10's, and its conduction-band bottom 0.23 eV above r²SCAN+rVV10's, whose gap is 0.89 eV with the supercell's settings. Unless it is said below, a deep level stays put while those edges move, so its depth changes by that edge's shift.", "The defect's levels aren't settled, since at a charge of −1 the whole cell rearranged. Started from the same rearrangement, the perfect supercell gains nothing that matters in PBEsol, so the rearrangement is the defect's own, and reaches too far for this cell.", "The study goes on without counting those runs of the defect, so none of the numbers below is settled. That leaves no calculated state at a charge of −1, though one there may be stable. It may lie far lower, so any formation energy below may be far too high, and any charge beyond those that were calculated is a guess. As the Fermi level rises through the gap, the defect's charge goes from +2 to 0, then −2. (+2/0) lies 0.68 eV above the valence-band top and 0.59 eV below the conduction-band bottom. It takes more than one electron at once (negative U), and there the charge +1 lies 0.59 eV higher by a hydrogen-like estimate. (0/−2) isn't settled: at a charge of −1, a state that holds its hole may be missing. Whatever that state's energy, the charges 0 and −2 cross 0.93 eV above the valence-band top and 0.35 eV below the conduction-band bottom. The charge of 0 may not be stable at all, since the state at a charge of −1 may lie lower.", "At a charge of −2, it has 2 As at 2.44 to 2.51 Å and 1 Se at 2.94 Å, and 3 As atoms have moved 0.7 to 0.8 Å off their sites. At a charge of 0, it has 1 Se at 2.29 Å and 1 As at 2.39 Å, and one Se atom has moved 1.1 Å away from it. At a charge of +2, it has 2 Se at 2.36 Å and 1 As at 2.82 Å, and one As atom has moved 0.9 Å away from it.", "Formation energy, not settled: 1.15 eV with the Fermi level in mid-gap (−0.13 eV at the valence-band top and 0.53 eV at the conduction-band bottom), under the conditions of growth that favour the defect most, with a chemical potential, counted from the element at 0 K, of −0.08 eV for Se, in equilibrium with solid AsSe₂ from Alexandria. Under the conditions that favour it least, it costs 0.01 eV more. Where the energy is below zero, the defect would form until it had moved the Fermi level.", "At a charge of +2, 0, −1 and −2 at least one starting structure didn't settle, or rearranged the whole cell, and is left out.", "These further numbers aren't settled. A state at a charge of −1 isn't counted, since the whole cell rearranged. If it is counted, then by r²SCAN+rVV10's own states, at +2, +1, 0, −1 and −2, the metastable (−1/−2) lies 0.60 eV below the conduction-band bottom, and the uncounted state at a charge of −1 misses being stable by 0.25 eV.", "The remaining notes are on the crystal's structure and ground state.", "The crystal lies 34 meV per atom above another structure of this formula, a measured one (COD 9011471) in space group P2_1/c, whose strongest bonds, judged by their lengths, form layers.", "At its size, the gap in r²SCAN+rVV10 is typically 20 to 40% too narrow, by our tests, and can be under half the real one."]}, "run_times": {"this_property": ["Our DFT code, r²SCAN single point, 2 runs (20 atoms): 15 s (16 k-points) and 38 s (90 k-points) on 4 vCPUs (AMD EPYC).", "Our DFT code, r²SCAN single point with band energies, 3 runs (20 atoms, 48 k-points): from 15 s (bands at 15 k-points) to 61 s (bands at 89 k-points) on 16 vCPUs, summing to 93 s.", "Our DFT code, r²SCAN single point with band energies (20 atoms, 48 k-points, bands at 4 k-points): 29 s on 4 vCPUs (AMD EPYC).", "Our DFT code, HSE06 single point with band energies (20 atoms, 32 k-points, bands at 4 k-points): 4.0 min on 32 vCPUs (AMD EPYC).", "Our DFT code, r²SCAN DFPT Γ-point phonons, permittivity and Born charges with their ground state (20 atoms, 48 k-points, 400-point k-mesh for the field's response in a reduced basis): 48 min on 16 vCPUs (AMD EPYC).", "Our DFT code, r²SCAN DFPT permittivity and Born charges with their ground state (20 atoms, 180 k-points, further k-points of its own for the field's response): 6.8 min on 16 vCPUs (AMD EPYC).", "Our DFT code, r²SCAN DFPT Γ-point phonons with their ground state (20 atoms, 180 k-points): 4.2 min on 16 vCPUs (AMD EPYC).", "pydefect, finite-size charge corrections, 17 runs: 2 to 4 s each on 4 vCPUs, summing to 44 s.", "Its runs, timed or not, include those on the perfect crystal, and any on an element, but not those behind its hull of competing phases."]}}